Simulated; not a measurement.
{"formula": "MgPtSc2O6", "space_group": "R-3", "property": "relaxed structure and formation energy", "method": {"name": "r²SCAN", "program": "dft", "known_error": "On oxides and halides in our tests, it missed measured formation enthalpies by 0.07 eV per atom and volumes by 1% on average. Its competing phases and elements may have used any of our builds. Put on one zero, their energies agreed within 0.13 meV per atom in nine of ten, but about one magnetic run in fifty ended in another state."}, "notes": ["A learned potential took the relaxation's first steps, and DFT finished it. No distortion of lower symmetry was looked for, except any that an order of spins or orbitals brings, so the crystal may be unstable against one.", "The values with spin–orbit coupling rest on a further run, with no atom moved. All the others leave it out.", "The hull is built from a list of measured and predicted phases of these elements, in the same method. Most of those were relaxed by a learned potential and then loosely by DFT, which in a few left the potential's cell as it was.", "In our tests the cohesive energies of 22 transition metals missed by 0.4 eV per atom on average, and a compound carries its elements' errors in proportion.", "Our list of phases has no other structure of this formula, so none was compared.", "In our tests on compounds of Rh, Ir, Pd, Pt or Au with oxygen or a halogen, the gap in r²SCAN was typically 30 to 50% narrower than HSE06's, which may itself be too wide."], "values": {"formation_energy_eV_per_atom": -2.638, "energy_above_hull_meV_per_atom": 105, "cohesive_energy_eV_per_atom": 5.89, "band_gap_eV": 2.64, "gap_is_direct": true, "least_direct_gap_eV": 2.64, "density_g_per_cm3": 5.91, "volume_Å3_per_atom": 11.39, "magnetic_order": "none", "formation_energy_with_spin_orbit_eV_per_atom": -2.647, "band_gap_with_spin_orbit_eV": 2.63, "least_direct_gap_with_spin_orbit_eV": 2.66, "dimensions_of_bonding": 3, "is_polar": false, "nearest_neighbours_Å": {"Pt–O": 2.02, "Sc–O": 2.05, "Mg–O": 2.08}, "neighbours": {"Mg": "6 O at 2.08 Å [MgO₆ octahedron, angles 83 to 97°]", "Pt": "6 O at 2.02 Å [PtO₆ octahedron, angles 84 to 96°]", "Sc": "6 O (3 at 2.05 and 3 at 2.24 Å) [ScO₆ octahedron, angles 74 to 115°]", "O": "1 Pt at 2.02 Å, 2 Sc at 2.05 and 2.24 Å and 1 Mg at 2.08 Å"}, "shortest_distances_of_other_pairs_Å": {"Pt–Sc": 2.88, "Mg–Sc": 3.13, "Sc–Sc": 3.28, "Mg–Pt": 3.85}, "lowest_mixture_of_other_formulas": [{"formula": "Pt2Sc2O7", "space_group": "Fd-3m", "share_of_atoms": 0.458, "formation_energy_eV_per_atom": -2.151, "structure_is_from": "the Materials Project"}, {"formula": "Sc2O3", "space_group": "Ia-3", "share_of_atoms": 0.292, "formation_energy_eV_per_atom": -3.857, "structure_is_from": "the Materials Project"}, {"formula": "Mg6PtO8", "space_group": "Fm-3m", "share_of_atoms": 0.25, "formation_energy_eV_per_atom": -2.526, "structure_is_from": "our own calculations"}], "energy_above_that_mixture_meV_per_atom": 105}, "structure": {"cell": {"a": 5.329, "c": 13.891}, "sites": [["Mg", "3a", 0, 0, 0], ["Pt", "3b", 0, 0, 0.5], ["Sc", "6c", 0, 0, 0.2925], ["O", "18f", 0.0251, 0.3049, 0.5919]], "relaxed_in": "r²SCAN", "before_relaxation": {"source": "a calculated one from the Alexandria database", "space_group": "R-3", "cell": {"a": 5.383, "c": 14.102}, "sites": [["Mg", "3a", 0, 0, 0], ["Pt", "3b", 0, 0, 0.5], ["Sc", "6c", 0, 0, 0.2935], ["O", "18f", 0.0235, 0.3041, 0.5924]]}}, "notes_on_the_results": {"notes": ["Through its 6 O, Mg shares edges with 6 Sc, and corners with 6 Pt. Through its 6 O, Pt shares faces with 2 Sc, and corners with 6 Mg and 6 Sc. Through its 6 O, Sc shares a face with 1 Pt, edges with 3 Mg and 3 Sc, and corners with 3 Pt.", "The formation energy is relative to hcp Mg, fcc Pt, hcp Sc (ferromagnetic in r²SCAN, unlike the real metal; the moments lower that metal by about 40 meV per Sc atom) and O₂ molecules.", "No moments survive from a start with parallel spins.", "The band gap is direct, at the zone-boundary point k = (0, 0.5, 1). Here k is in the reciprocal axes of the conventional cell."]}, "run_times": {"relaxation_and_ground_state": ["The learned potential PET-MAD, first guess at the structure, which DFT may not use (10 atoms): 16 s on 4 vCPUs (AMD EPYC).", "r²SCAN single point, 3 runs (10 atoms): from 7 s (4×4×4 k-mesh) to 9 s (7×7×7 k-mesh) on 4 vCPUs (AMD EPYC), summing to 24 s.", "r²SCAN relaxation (10 atoms, 98 k-points, 6 steps): 12 s on 4 vCPUs (AMD EPYC).", "r²SCAN single point with band energies, 2 runs (10 atoms, 98 k-points): 7 s (bands at 26 k-points) and 10 s (bands at 92 k-points) on 4 vCPUs (AMD EPYC).", "r²SCAN+SOC single point with band energies (10 atoms, 4×4×4 k-mesh, bands at 9 k-points): 9 s on 4 vCPUs (AMD EPYC).", "Together these used 5.2 vCPU-minutes."]}}